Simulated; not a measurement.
{"formula": "Ca2YAgS4", "space_group": "P2/m", "property": "lattice thermal conductivity", "of": {"temperature_K": 300}, "method": {"name": "the phonons' Boltzmann equation with three-phonon, four-phonon and isotope scattering, and wave-like tunnelling between branches, on forces from r²SCAN", "program": "The DFT code, phono3py 4.13 and FourPhonon 1.3, with our own scripts for the force constants", "known_error": "In our tests near 300 K, some in PBEsol, crystals that were too anharmonic for this method or had imaginary modes came out at 0.3 to 4 times the measured value."}, "notes": ["The crystal is taken as perfectly ordered, and any mixing of its elements on one kind of site, as in a solid solution, would usually lower the conductivity, and greatly if their masses differ widely.", "Wavevectors q are in the reciprocal axes of the conventional cell.", "The remaining notes are on the crystal's structure and ground state.", "r²SCAN puts Cu's and Ag's filled d levels too high, so such a compound's gap is typically 0.6 to 1.1 eV too narrow, and can close."], "caution": "Some of these results are doubtful; see the notes after them.", "structure": {"cell": {"a": 6.87, "b": 4.003, "c": 6.863, "beta": 109.38}, "sites": [["Ag", "1a", 0, 0, 0], ["Ca", "1e", 0.5, 0.5, 0], ["Ca", "1g", 0.5, 0, 0.5], ["Y", "1f", 0, 0.5, 0.5], ["S", "2m", 0.2446, 0, 0.7402], ["S", "2n", 0.2463, 0.5, 0.2568]], "relaxed_in": "r²SCAN", "starting_structure": "a calculated one from the Alexandria database"}, "values": {"conductivity_W_per_m_K": null}, "ground_state": {"method": "r²SCAN", "program": "dft", "energy_above_hull_meV_per_atom": 47, "magnetic_order": "none"}, "notes_on_the_results": {"notes": ["The conductivity isn't settled, since at 300 K the calculated widths of its phonons are on average 17.5% of their frequencies, counting none as over 100%, and we trust this perturbation theory only up to 8%. Without four-phonon scattering, whose calculated rates are unsure once they are so high, the mean width would be 5.7%. The fitted force constants give no imaginary phonon.", "The solution itself came to 0.79 W/(m K), as a mean over directions. That and the figures below may be far off, and count as no values. In our tests, crystals that were too anharmonic mostly came out at 0.4 to 0.9 times their measured conductivities, but CuI at 4 times. The force constants were fitted to the forces in 178 randomly displaced supercells, with Born charges found by perturbation theory with r²SCAN.", "By direction, the solution came to 0.76 W/(m K) along a, 0.98 along b and 0.69 along c, and its principal values are 0.62, 0.78 and 0.98. The lowest lies 22° from the normal to a and b.", "The heat capacity is 1.74 MJ/(m³ K). In displacements as large as classical thermal motion's, the cubic forces are 19% of the harmonic ones. The strongest bonds set that figure, which says little of a loosely held atom. Over all the modes, most of which carry little heat, the phonons' widths are on average 17.5% of their frequencies, and would be 5.7% without four-phonon scattering. Four-phonon collisions make 30% of the scattering of those that carry the heat.", "Half of the heat is carried by phonons below 125 cm⁻¹, and nine tenths below 267, in a spectrum that reaches 340. Half is carried by free paths of over 1.1 nm, in modes that hold 9.5% of the heat capacity. Half is carried by phonons that are faster than 1.8 km/s, and half by those that live longer than 0.65 ps. These medians follow whichever modes still carry the heat, so more scattering can raise them.", "By frequency, in steps of 50 cm⁻¹ from zero, the shares of the heat are 5, 28, 29, 15, 10 and 9%, with 4% above 300. By branch, counted from the lowest at each wavevector, the first 6 carry 1, 4, 1, 14, 9 and 12%, and the other 18 together 61%.", "These are the 8 modes with the largest shares of the heat on this mesh of 1,377 wavevectors, each with its number of equivalent wavevectors, its frequency, speed and lifetime, and their joint share: branch 2 at q = (0, 0, 1/9), ×2, 16 cm⁻¹, 2.7 km/s, 9.6 ps, 0.9%; branch 2 at q = (1/9, 0, 0), ×2, 17 cm⁻¹, 2.8 km/s, 8.6 ps, 0.9%; branch 2 at q = (1/9, 0, −1/9), ×2, 17 cm⁻¹, 2.3 km/s, 9.8 ps, 0.7%; branch 6 at q = (1/9, 2/17, −1/9), ×4, 73 cm⁻¹, 5.3 km/s, 1.1 ps, 0.6%; branch 7 at q = (2/9, 3/17, −1/9), ×4, 108 cm⁻¹, 4.5 km/s, 1.3 ps, 0.4%; branch 4 at q = (5/9, 1/17, −4/9), ×4, 57 cm⁻¹, 1.9 km/s, 6.6 ps, 0.4%; branch 7 at q = (2/9, 3/17, −2/9), ×4, 111 cm⁻¹, 4.0 km/s, 1.5 ps, 0.4%; branch 7 at q = (1/3, 1/17, −1/9), ×4, 102 cm⁻¹, 4.4 km/s, 1.2 ps, 0.4%. The modes nearest Γ also stand for the longer waves that the mesh misses, so their shares, and those of the lowest frequencies, depend on the mesh. The four-phonon rates are sampled at random, so the lifetime and share of a mode that is scattered mostly that way can be far off.", "It would be 52% higher without four-phonon scattering, the same with one isotope of each element, and the same by relaxation times, which treat every collision as resisting the flow. Tunnelling between modes gives 39% of it, or 0.31 W/(m K), which is left out of the shares of the heat above. In grains of 100 nm, whose walls scatter every phonon, it is 0.78 W/(m K), or 99% as much. That includes 0.31 W/(m K) of tunnelling, which was calculated again with the walls' scattering added to the modes' widths. Of the heat in those grains, tunnelling aside, half is carried below 127 cm⁻¹ and nine tenths below 268, and the lowest three branches carry 4%. With tunnelling, the conductivity within such a grain is 0.75 W/(m K) along a, 0.97 along b and 0.68 along c. Tunnelling isn't calculated again for the mean values without four-phonon scattering and with one isotope of each element, but is held at 0.31 W/(m K).", "By the fitted force constants, the lowest optical mode at Γ is 22 cm⁻¹, moving the atoms mostly along b, with 72% of its kinetic energy on Ag and 12% on Y; and the lowest mode of the waves that double the cell, at q = (1/2, 0, 1/2), is 20 cm⁻¹, moving the atoms mostly along b, with 99% of its kinetic energy on Ag. Under 40 cm⁻¹ the fit can be off by tens of cm⁻¹, and can hide a weak instability. A mode can be low because its atoms are heavy, so these shares needn't show which atom is held most loosely.", "At 300 K its phonons are strongly damped. Heat then also shifts their frequencies, which is left out, and can change the value by a third or more.", "A separate calculation of its harmonic spectrum, by frozen waves, found no imaginary mode at its own wavevectors."]}, "run_times": {"this_property": ["Drawing of randomly displaced supercells: 1 s on 4 vCPUs (AMD EPYC).", "r²SCAN single point, 76 runs: from 8 s (40 atoms, 2×2×2 k-mesh) to 21 s (40 atoms, 8 k-points) on 16 vCPUs, summing to 13 min.", "r²SCAN single point, 106 runs: from 7 s (24 atoms, 2×2×2 k-mesh) to 28 s (32 atoms, 12 k-points) on 4 vCPUs (AMD EPYC), summing to 29 min.", "r²SCAN DFPT permittivity and Born charges with their ground state (8 atoms, 80 k-points, further k-points of its own for the field's response): 21 s on 16 vCPUs (AMD EPYC).", "phono3py and FourPhonon, phonon Boltzmann transport with three-phonon scattering and randomly sampled four-phonon processes, after a fit of force constants to given forces (8 atoms, 1,377 three-phonon q-points): 5.7 min on 16 vCPUs (AMD EPYC).", "Together these used 7.1 vCPU-hours."]}}